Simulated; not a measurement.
{"formula": "K2Ca(SO4)2·H2O", "space_group": "P2_1/m", "property": "effective masses", "method": {"name": "r²SCAN without spin–orbit coupling or phonons, as the bare bands' conductivity masses, averaged over each edge's carriers at 300 K", "program": "The DFT code and BoltzTraP2 26.3.1", "known_error": "We have no test on bands as narrow as its holes', whose masses depend strongly on the functional, and whose real carriers often hop as small polarons, while in our tests the electrons' masses of 12 semiconductors were 8% off HSE06's."}, "notes": ["A carrier's mass is the harmonic mean over directions.", "The distance to the next band is the least at one k-point, among the states within 0.1 eV of the edge.", "A density-of-states mass gives the effective density of states at 300 K, and can lie under the conductivity mass where a band isn't parabolic.", "Values are capped at 50 mₑ. A heavier mass is only rough, and the interpolation's noise can make it far too light.", "The remaining notes are on the crystal's structure and ground state.", "The gap in r²SCAN is typically 20 to 30% too narrow, by our tests."], "structure": {"cell": {"a": 6.23, "b": 7.119, "c": 9.741, "beta": 103.94}, "sites": [["K", "4f", 0.1954, 0.0078, 0.3359], ["Ca", "2e", 0.3333, 0.25, 0.9673], ["H", "4f", 0.4038, 0.6397, 0.7518], ["S", "2e", 0.2665, 0.25, 0.6381], ["S", "2e", 0.8393, 0.25, 0.9886], ["O", "2e", 0.0182, 0.25, 0.1183], ["O", "2e", 0.0525, 0.25, 0.5314], ["O", "2e", 0.4499, 0.25, 0.5657], ["O", "2e", 0.5009, 0.25, 0.2231], ["O", "2e", 0.9427, 0.25, 0.8664], ["O", "4f", 0.2804, 0.0828, 0.7317], ["O", "4f", 0.3063, 0.5832, 0.0199]], "relaxed_in": "r²SCAN", "starting_structure": "a measured one from the Crystallography Open Database"}, "values": {"electron_mass_mₑ": 0.56, "electron_masses_by_direction_mₑ": {"along b": 0.54, "at 20° from the normal to the bc plane": 0.55, "at 20° from c": 0.58}, "electron_density_of_states_mass_mₑ": 0.55, "effective_density_of_conduction_states_at_300_K_per_cm3": 1e+19, "conduction_bottom_at": "Γ", "distance_to_the_next_conduction_band_eV": 1.49, "hole_mass_mₑ": 26, "hole_masses_by_direction_mₑ": {"along b": 16, "along a": 25, "normal to the ab plane": "over 50"}, "hole_density_of_states_mass_mₑ": 14, "effective_density_of_valence_states_at_300_K_per_cm3": 1.4e+21, "valence_top_at": "Γ", "distance_to_the_next_valence_band_eV": 0.0}, "ground_state": {"method": "r²SCAN", "program": "dft", "energy_above_hull_meV_per_atom": 0, "magnetic_order": "none"}, "notes_on_the_results": {"notes": ["Holes, whose edge lies at Γ: 16.0 mₑ along b, 25.0 along a and 75 normal to the ab plane, with a harmonic mean of 25.9. Their density-of-states mass, with all bands and valleys, is 14.3 mₑ. At the edge's own wavevector, the next band lies 0.10 eV lower. Among the states within 0.1 eV of the edge, that vertical distance falls to zero."]}, "run_times": {"this_property": ["r²SCAN single point with band energies, 5 runs (32 atoms, 24 k-points): from 9 s (bands at 45 k-points) to 40 s (bands at 320 k-points) on 16 vCPUs (AMD EPYC), summing to 2.2 min.", "BoltzTraP2, band interpolation and Boltzmann transport (32 atoms, 11 bands, 252 irreducible k-points): 6 s on 4 vCPUs (AMD EPYC).", "Together these used 36 vCPU-minutes."]}}